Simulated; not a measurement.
{"formula": "Pd5Cu2Zn2", "space_group": "Cm", "property": "electric field gradients and quadrupole couplings", "method": {"name": "r²SCAN", "program": "our DFT code", "known_error": "In our tests on 74 crystals, 83 quadrupole couplings of various elements lay typically 10% from the measured ones, and within 25% four times in five, though small ones can be far off."}, "notes": ["The gradients are for atoms at rest. Vzz is the tensor's principal value of largest size. A coupling is the size of eQVzz/h, for the isotope's tabulated quadrupole moment Q (Stone, IAEA, INDC(NDS)-0833, 2021). A site's number counts its element's sites in the structure's order."], "caution": "Some of these results are doubtful; see the notes after them.", "structure": {"cell": {"a": 8.413, "b": 3.869, "c": 8.047, "beta": 107.67}, "sites": [["Pd", "2a", 0, 0, 0], ["Pd", "2a", 0.0123, 0, 0.3484], ["Pd", "2a", 0.3105, 0, 0.7849], ["Pd", "2a", 0.3479, 0, 0.4627], ["Pd", "2a", 0.6774, 0, 0.2234], ["Cu", "2a", 0.3424, 0, 0.1234], ["Cu", "2a", 0.9911, 0, 0.6756], ["Zn", "2a", 0.659, 0, 0.899], ["Zn", "2a", 0.6706, 0, 0.5553]], "relaxed_in": "r²SCAN", "starting_structure": "a calculated one from the Alexandria database"}, "values": {"sites": {"Pd1": {"Vzz_1e21_V_per_m2": 4.76, "asymmetry": 0.29, "isotope": "105Pd", "quadrupole_coupling_size_MHz": 75.9, "highest_NQR_line_MHz": 22.4}, "Pd2": {"Vzz_1e21_V_per_m2": -3.16, "asymmetry": 0.84, "isotope": "105Pd", "quadrupole_coupling_size_MHz": 50.4, "highest_NQR_line_MHz": 13.7}, "Pd3": {"Vzz_1e21_V_per_m2": -2.22, "asymmetry": 0.31, "isotope": "105Pd", "quadrupole_coupling_size_MHz": 35.5, "highest_NQR_line_MHz": 10.5}, "Pd4": {"Vzz_1e21_V_per_m2": -1.59, "asymmetry": 0.76, "isotope": "105Pd", "quadrupole_coupling_size_MHz": 25.4, "highest_NQR_line_MHz": 7.0}, "Pd5": {"Vzz_1e21_V_per_m2": 2.85, "asymmetry": 0.64, "isotope": "105Pd", "quadrupole_coupling_size_MHz": 45.4, "highest_NQR_line_MHz": 12.7}, "Cu1": {"Vzz_1e21_V_per_m2": -0.79, "asymmetry": 0.71, "Vzz_axis": "at 47° to its shortest bond (to Pd)", "isotope": "63Cu", "quadrupole_coupling_size_MHz": 4.19, "highest_NQR_line_MHz": 2.26}, "Cu2": {"Vzz_1e21_V_per_m2": -1.22, "asymmetry": 0.47, "Vzz_axis": "towards a neighbouring Pd", "isotope": "63Cu", "quadrupole_coupling_size_MHz": 6.5, "highest_NQR_line_MHz": 3.37}, "Zn1": {"Vzz_1e21_V_per_m2": 2.36, "asymmetry": 0.01, "isotope": "67Zn", "quadrupole_coupling_size_MHz": 6.98, "highest_NQR_line_MHz": 2.09}, "Zn2": {"Vzz_1e21_V_per_m2": 2.27, "asymmetry": 0.13, "isotope": "67Zn", "quadrupole_coupling_size_MHz": 6.69, "highest_NQR_line_MHz": 2.0}}}, "ground_state": {"method": "r²SCAN", "program": "our DFT code", "energy_above_hull_meV_per_atom": 90, "magnetic_order": "none"}, "notes_on_the_results": {"notes": ["By Löwdin's projections, Cu1's d orbitals hold 9.79 electrons, and dxy + dx²−y² − (dxz + dyz)/2 − dz² is 0.00, with z along the axis of Vzz; Cu2's d orbitals hold 9.81 electrons, and dxy + dx²−y² − (dxz + dyz)/2 − dz² is +0.01, with z along the axis of Vzz. These counts move charge from anions to cations, so they compare only between sites with like neighbours, and to about 0.03 electron. A positive imbalance makes Vzz more positive, but uneven p orbitals, which aren't counted, often outweigh it.", "The gradient at Pd1, Pd2, Pd3, Pd4 and Pd5 is what is left of large parts that cancel. In our repeats of gradients over 0.3 × 10²¹ V/m² that passed our other checks, our DFT code's and VASP's sizes differed by over a quarter at 3 of 36 sites of Pd and 12 of 55 of Pt.", "At Pd1, Pd2, Pd3, Pd4, Pd5, Zn1 and Zn2, a coarser mesh of k-points may change the gradient by up to a quarter, or by 0.04 × 10²¹ V/m² where it is small.", "Where the asymmetry is near 1, Vzz's sign and axis say little."]}, "run_times": {"this_property": ["Our DFT code, r²SCAN single point with electric field gradients, 2 runs (9 atoms): 85 s (1,600 k-points) and 1.9 min (3,456 k-points) on 16 vCPUs.", "Our DFT code, r²SCAN single point (9 atoms, 768 k-points): 40 s on 16 vCPUs (AMD EPYC).", "Together these used 63 vCPU-minutes."]}}